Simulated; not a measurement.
{"formula": "LaNi5", "space_group": "P6/mmm", "property": "magnetic moments under pressure", "method": {"name": "r²SCAN, from cells of slightly less and more volume with the shape and atoms relaxed, at 0 K", "program": "dft", "known_error": "In our tests of r²SCAN on three strongly magnetic metals, the net moment's fall with pressure was within 12% of the measured one in two of them, but three times too small in YFe₂, and in 29 crystals whose d ln m/d ln V was 1 or more, another meta-GGA found no magnetic order in half, and typically differed by a factor of two in the rest."}, "notes": ["The remaining notes are on the crystal's structure and ground state.", "r²SCAN can give a metal moments that are too large, or that the real one lacks, and can choose the wrong order."], "values": {"log_moment_slope_with_log_volume": 1.29, "hydrostatic_bulk_modulus_GPa": 146}, "structure": {"cell": {"a": 4.96, "c": 3.938}, "sites": [["La", "1a", 0, 0, 0], ["Ni", "2c", "1/3", "2/3", 0], ["Ni", "3g", 0.5, 0, 0.5]], "relaxed_in": "r²SCAN", "starting_structure": "a measured one from the Crystallography Open Database"}, "measured": ["The measured bulk modulus is 137.4 GPa, by ultrasound, on a polycrystal (Bereznitsky et al., Journal of Applied Physics, 2002).", "Another published value of the bulk modulus is 126.8 GPa (quoted by Al Alam et al., Solid State Sciences, 2009).", "Crystals usually soften as they warm, so a modulus that is measured at room temperature tends to lie below the true one at 0 K."], "ground_state": {"method": "r²SCAN", "program": "dft", "energy_above_hull_meV_per_atom": 0, "magnetic_order": "ferromagnetic"}, "notes_on_the_results": {"notes": ["With 2% less and more volume (steps of 0.02 in ln V), and the shape and atoms relaxed, in the same magnetic order, the pressure changes by +3.06 and −2.79 GPa, which is a bulk modulus of 146 GPa. Each 1% of volume changes a by 0.37% and c by 0.26%.", "The integral of the spin density's size, which is 0.47 μB per atom, changes by −2.60% when squeezed and by +2.56% when stretched, so d ln m/d ln V is 1.29. The net moment changes by −0.034 and +0.032 μB per formula unit."]}, "run_times": {"this_property": ["r²SCAN relaxation in a fixed cell, 5 runs (6 atoms, 1,300 k-points, spin-polarised, 1 step): 7 to 9 s each on 16 vCPUs (AMD EPYC), summing to 42 s."]}}